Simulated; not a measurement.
{"formula": "LaYO2(CN2)", "space_group": "P3m1", "property": "electronic permittivity and Born charges", "method": {"name": "HSE06 perturbation theory, with the ions held, on the structure from r²SCAN", "program": "dft", "known_error": "In our tests of HSE06 on 19 crystals without moments, the electronic permittivity was typically 2% from the measured one, and at worst 35% too low."}, "notes": ["The indices and the reflectance, at normal incidence, hold well below the gap and above the vibrations, and the polarisability is by Clausius and Mossotti's relation. A single permittivity is a mean over directions, and the single index and the reflectance follow from the mean electronic permittivity. The principal indices are listed lowest first, and the birefringence is their spread.", "Tensors have x along a and y in the plane of a and b, and a Born tensor is that of the atom at its site's listed position, with a row for each direction of the field. An element's sites are numbered in the structure's order.", "The structure's stability wasn't tested in HSE06.", "The remaining notes are on the crystal's structure and ground state.", "The gap in r²SCAN is typically 20 to 30% too narrow, by our tests."], "structure": {"cell": {"a": 3.858, "c": 8.302}, "sites": [["La", "1a", 0, 0, 0], ["Y", "1b", "1/3", "2/3", 0.3595], ["C", "1c", "2/3", "1/3", 0.6724], ["O", "1a", 0, 0, 0.2935], ["O", "1b", "1/3", "2/3", 0.0881], ["N", "1c", "2/3", "1/3", 0.5246], ["N", "1c", "2/3", "1/3", 0.8205]], "relaxed_in": "r²SCAN", "starting_structure": "a calculated one from the Open Quantum Materials Database"}, "values": {"electronic_permittivity": 3.71, "refractive_index": 1.93, "principal_refractive_indices": [1.827, 1.827, 2.113], "birefringence": 0.285, "reflectance_below_the_gap": 0.1, "electronic_polarisability_Å3_per_formula_unit": 12.1, "electronic_permittivity_tensor": [[3.34, 0, 0], [0, 3.34, 0], [0, 0, 4.46]], "born_charges_e": [{"site": "La", "mean": 4.09, "tensor": [[4.07, 0, 0], [0, 4.07, 0], [0, 0, 4.13]]}, {"site": "Y", "mean": 3.83, "tensor": [[3.72, 0, 0], [0, 3.72, 0], [0, 0, 4.06]]}, {"site": "C", "mean": 1.7, "tensor": [[-0.15, 0, 0], [0, -0.15, 0], [0, 0, 5.39]]}, {"site": "O1", "mean": -2.57, "tensor": [[-2.46, 0, 0], [0, -2.46, 0], [0, 0, -2.8]]}, {"site": "O2", "mean": -2.72, "tensor": [[-2.74, 0, 0], [0, -2.74, 0], [0, 0, -2.68]]}, {"site": "N1", "mean": -2.11, "tensor": [[-1.18, 0, 0], [0, -1.18, 0], [0, 0, -3.96]]}, {"site": "N2", "mean": -2.23, "tensor": [[-1.27, 0, 0], [0, -1.27, 0], [0, 0, -4.15]]}]}, "ground_state": {"method": "r²SCAN", "program": "dft", "energy_above_hull_meV_per_atom": 31, "magnetic_order": "none"}, "run_times": {"this_property": ["HSE06 single point (7 atoms, 36 k-points): 7 s on 16 vCPUs (AMD EPYC).", "HSE06 DFPT permittivity and Born charges with their ground state (7 atoms, 36 k-points, further k-points of its own for the field's response): 18 s on 16 vCPUs (AMD EPYC).", "Together these used 6.7 vCPU-minutes."]}}